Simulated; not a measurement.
{"series": "Al(MeCp)Cl* → AlCl* + (MeCp)* (MeCp is methylcyclopentadienyl, C6H7), on the clean faces of conductors", "what_changes": "the face", "about": "These values are gathered from the members' own records, and the series may have further members that aren't given here. A pair of members is compared in the methods that have both. The methods disagree on it if two put it in opposite orders, each by more than any stated margin, and it's otherwise too close to tell if one is within that margin. Signs are counted likewise. A percentage is null where the mean size is within the margin. Agreement between methods doesn't show that they're right.", "quantities": [{"quantity": "the reaction's energy, in eV", "methods_and_checks": ["Plane-wave PAW DFT. rev-vdW-DF2 made the structures and vibrations, from starts that learned potentials proposed, and r²SCAN+rVV10, optB88-vdW and RPBE are single points on those structures. optB88-vdW is close kin to rev-vdW-DF2, so their agreement shows little, and RPBE has no dispersion, so it binds large fragments too weakly. A star marks what is adsorbed. Each fragment is alone in its cell on a clean face, where a film that grows is crowded and rough. Energies are electronic, with no zero-point energy unless they say so. Against 9 binding energies of H, O and small molecules on Ru, Rh and Ir, derived from measurements, the mean absolute error was 0.33 eV (29% of the mean size) in rev-vdW-DF2, 0.49 (43%) in r²SCAN+rVV10, 0.33 (29%) in optB88-vdW and 0.29 (25%) in RPBE. In rev-vdW-DF2, all of them were too strong. RPBE's error is mostly that of NH₃ and two alkanes, which it binds too weakly or not at all. In rev-vdW-DF2, 7 differences between them of over 0.2 eV (0.61 on average) were 25% off, and 100% had the right sign. So rev-vdW-DF2 missed our pass mark (0.2 eV and 25%, with differences under 50% off and 85% right in sign). Trends between faces are barely tested. No measured case had a halogen, a precursor or a large ligand, or was on Mo or a compound. In all 26 whole reactions that were checked against tabulated enthalpies (of metal halides, carbonyls and RuO₄), all four methods put the way from the gaseous precursor to the film too far uphill, by a mean 1.6 to 1.9 eV a molecule (47% to 57% of the mean size). Their spread doesn't show this error, and how it's shared among the steps is unknown."], "members": [{"member": "Al₃Sc(111)", "rev-vdW-DF2": -0.55, "r²SCAN+rVV10": -0.61, "optB88-vdW": -0.48, "RPBE": -0.58}, {"member": "D0₂₃-ZrAl₃(110)", "rev-vdW-DF2": 0.28, "r²SCAN+rVV10": 0.22, "optB88-vdW": 0.26, "RPBE": 0.06}], "agreement": {"margin": 0.05, "all methods but RPBE": {"on_each_member's_sign": {"agree": 2, "disagree": 0}, "on_each_pair's_order": {"agree": 1, "disagree": 0}}, "all methods": {"on_each_member's_sign": {"agree": 2, "disagree": 0}, "on_each_pair's_order": {"agree": 1, "disagree": 0}}, "r²SCAN+rVV10 against rev-vdW-DF2": {"on_each_member's_sign": {"agree": 2, "disagree": 0}, "on_each_pair's_order": {"agree": 1, "disagree": 0}, "mean_difference": -0.06, "mean_absolute_difference_as_percent_of_the_mean_size": 14.5, "mean_absolute_difference_in_changes_between_members_as_percent_of_their_mean_size": 0.0}, "optB88-vdW against rev-vdW-DF2": {"on_each_member's_sign": {"agree": 2, "disagree": 0}, "on_each_pair's_order": {"agree": 1, "disagree": 0}, "mean_difference": 0.025, "mean_absolute_difference_as_percent_of_the_mean_size": 10.8, "mean_absolute_difference_in_changes_between_members_as_percent_of_their_mean_size": 10.8}, "RPBE against rev-vdW-DF2": {"on_each_member's_sign": {"agree": 2, "disagree": 0}, "on_each_pair's_order": {"agree": 1, "disagree": 0}, "mean_difference": -0.125, "mean_absolute_difference_as_percent_of_the_mean_size": 30.1, "mean_absolute_difference_in_changes_between_members_as_percent_of_their_mean_size": 22.9}}}, {"quantity": "the barrier, as the rise from the reactants to the highest of them, the top and the products, in eV", "methods_and_checks": ["Plane-wave PAW DFT. rev-vdW-DF2 made the structures and vibrations, from starts that learned potentials proposed, and r²SCAN+rVV10, optB88-vdW and RPBE are single points on those structures. optB88-vdW is close kin to rev-vdW-DF2, so their agreement shows little, and RPBE has no dispersion, so it binds large fragments too weakly. A star marks what is adsorbed. Each fragment is alone in its cell on a clean face, where a film that grows is crowded and rough. Energies are electronic, with no zero-point energy unless they say so. Against 15 barriers of small molecules on Ru, Rh, Ir and NiAl, derived from measurements (three are those of functionals that match molecular beams, one of them RPBE), the mean absolute error was 0.41 eV (46% of the mean size) in rev-vdW-DF2, 0.50 (55%) in r²SCAN+rVV10, 0.35 (39%) in optB88-vdW and 0.16 (18%) in RPBE. On average rev-vdW-DF2 put the 7 from the gas 0.56 eV (77%) too low, the 5 splittings on the surface 0.29 eV (31%) too low and the 3 recombinations 0.28 eV (22%) too high. In rev-vdW-DF2, 29 differences between them of over 0.2 eV (0.87 on average) were 58% off, and 86% had the right sign. So rev-vdW-DF2 missed our pass mark (0.2 eV and 25%, with differences under 50% off and 85% right in sign). RPBE met it. Trends between faces are barely tested. No measured case had a halogen, a precursor or a large ligand, or was on Mo or a silicide. In all 26 whole reactions that were checked against tabulated enthalpies (of metal halides, carbonyls and RuO₄), all four methods put the way from the gaseous precursor to the film too far uphill, by a mean 1.6 to 1.9 eV a molecule (47% to 57% of the mean size). Their spread doesn't show this error, and how it's shared among the steps is unknown."], "members": [{"member": "Al₃Sc(111)", "note": "The saddle's mode hardly changes the reacting Al–C distance, so it's mainly another motion, such as a turn, a slide or an approach to the slab.", "rev-vdW-DF2": 0.27, "r²SCAN+rVV10": 0.27, "optB88-vdW": 0.28, "RPBE": 0.3}, {"member": "D0₂₃-ZrAl₃(110)", "rev-vdW-DF2": 0.44, "r²SCAN+rVV10": 0.46, "optB88-vdW": 0.44, "RPBE": 0.45}], "agreement": {"margin": 0.05, "all methods but RPBE": {"on_each_member's_sign": {"agree": 2, "disagree": 0}, "on_each_pair's_order": {"agree": 1, "disagree": 0}}, "all methods": {"on_each_member's_sign": {"agree": 2, "disagree": 0}, "on_each_pair's_order": {"agree": 1, "disagree": 0}}, "r²SCAN+rVV10 against rev-vdW-DF2": {"on_each_member's_sign": {"agree": 2, "disagree": 0}, "on_each_pair's_order": {"agree": 1, "disagree": 0}, "mean_difference": 0.01, "mean_absolute_difference_as_percent_of_the_mean_size": 2.8, "mean_absolute_difference_in_changes_between_members_as_percent_of_their_mean_size": 11.8}, "optB88-vdW against rev-vdW-DF2": {"on_each_member's_sign": {"agree": 2, "disagree": 0}, "on_each_pair's_order": {"agree": 1, "disagree": 0}, "mean_difference": 0.005, "mean_absolute_difference_as_percent_of_the_mean_size": 1.4, "mean_absolute_difference_in_changes_between_members_as_percent_of_their_mean_size": 5.9}, "RPBE against rev-vdW-DF2": {"on_each_member's_sign": {"agree": 2, "disagree": 0}, "on_each_pair's_order": {"agree": 1, "disagree": 0}, "mean_difference": 0.02, "mean_absolute_difference_as_percent_of_the_mean_size": 5.6, "mean_absolute_difference_in_changes_between_members_as_percent_of_their_mean_size": 11.8}}}]}